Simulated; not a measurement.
{"property": "hyperfine couplings of a paramagnetic defect, as ESR and ENDOR would see them", "host": "monoclinic ZrO₂", "formula": "ZrO2", "defect": "La on a site of Zr next to Nb on a site of Zr", "symbol": "La_Zr–Nb_Zr", "charge": 1, "spin_S": "1/2", "method": "Every coupling is calculated by DFT, and not measured, in the plane-wave PAW program VASP 6.6.1 (a patched build), with the tensors as in Szász, Hornos, Marsman and Gali (Phys. Rev. B 88, 075202). Each is under its method's name: the screened hybrid HSE06; DD-PBE0, an unscreened hybrid with a share of 1/ε∞ = 0.206 of exact exchange (with ε∞ from r²SCAN in our DFT code); the meta-GGA r²SCAN; or the GGA PBEsol. With less exact exchange a trapped carrier tends to spread further. The cell has 144 sites, on r²SCAN's lattice from our DFT code, with the Γ point alone, a cutoff of 400 eV and the PAW files La_GW, Nb_sv, O and Zr_sv_GW. The starting structure and the spin came from an earlier search over sites, shapes and spins, in r²SCAN and HSE06 in our DFT code. HSE06 relaxed it at that spin, aiming at forces under 0.05 eV/Å. Each method was then made self-consistent at that one structure and spin, from HSE06's orbitals. The contact term includes VASP's perturbative term for the core's polarisation at Nb and O, which VASP finds with a GGA's potential in every method. It leaves out the frozen core's polarisation at La and Zr. No quadrupole coupling is given for La, as the field gradient there depends too much on the PAW file or on spin–orbit coupling. The calculation is scalar-relativistic, with no spin–orbit coupling, and so has no g shift and no orbital term. It has no vibrations either. Nuclear spins, moments and abundances are from EasySpin's table, after Stone (IAEA INDC(NDS)-0658 and 0650).", "lab_check": "For nuclei other than transition-metal guests' own, the method passed its check against 73 measured couplings of 45 centres: HSE06's median error in a coupling's size was 7%, with 65 within 30%. DD-PBE0's was 7%, r²SCAN's 10% and PBEsol's 19%. HSE06's median error in 16 measured quadrupole couplings' sizes was 8%, and 58 of 71 centres had the point group of their source's model. Signs weren't checked, and many of the measured values were read from abstracts or from others' tables. Another 8 measured centres have no finished calculation.", "known_error": "In tests in HSE06 on a few centres, the largest coupling of the atom with the most spin changed by up to 7% in a cell twice as large (5 centres, in SiC, AlN, Si₃N₄ and HfO₂), by up to 3% with a higher cutoff and finer grids (9 centres), and by under 1% when relaxed further (10). In the first two of those tests, weaker couplings changed by up to 11% and 6%. All of those were at the Γ point. For five more centres in smaller cells of InGaZnO₄, In₂O₃ and ZnO, three of them at a mean-value point, the higher cutoff and finer grids changed none by over 4%. In narrower gaps the spin reaches further, and the errors are larger: for Se⁺ in Si, in PBEsol, 512 sites on a mesh changed the nearest Si's coupling by about 20%, and a weaker one by over a factor of two. Each PAW file was tested on a few small radicals or free ions, against all-electron X2C in PySCF in the same functional, with the coupling's operator by our own code. Each isotope below has VASP's error in a for the worst test with s-like spin, and for the worst with pure p or d spin, whose a comes from polarisation alone, where there was such a test. Those errors are percentages of the all-electron HSE06 value, and a positive one lies on the side away from zero. With p or d spin, much of r²SCAN's and PBEsol's difference from HSE06 in a is this error in the core's treatment, so b and the atoms' spins compare the functionals more fairly. The field gradients weren't tested in that way. Quadrupole couplings of B, Zn, Ga, Ge and In may be somewhat off. Searching 61 defects again, with three times the random moves, found a lower state at 7 of their 183 stable charges (4%).", "definitions": "Couplings are for H = S·A·I, with the state's whole spin S, and include the sign of the isotope's magnetic moment. The isotropic part a is the contact term. The axial part b is half of the dipolar principal value of largest size, so an axial tensor has a + 2b along its axis and a − b across it. At g = 2, 28.0 MHz splits a line by 1 mT. Vzz is the electric field gradient's principal value of largest size, and η is |Vxx − Vyy|/|Vzz|. In the methods other than HSE06, b and Vzz are from the principal values whose axes lie nearest to HSE06's. An atom's spin is the net spin, in electrons, of all the space that is nearer to it than to any other atom, so a vacancy's is shared among its neighbours. The parts by angular momentum are those within its PAW sphere, which misses much of a diffuse orbital and can take in some of a neighbour's. Places are in Å from the defect's middle. They and the axes are in the Cartesian frame of the primitive cell below. A small v is a vacancy.", "notes": ["The search met a lower state, at this charge or another, in which the host had rearranged further or another defect had formed. That state wasn't taken as a start.", "A small a of Zr is rough, and wasn't used in finding the point group. The couplings were calculated with VASP's fine grid doubled. "], "structure_in_HSE06": {"in_words": "One La lies on a 7-fold site of Zr, with 7 O at 2.31 to 2.43 Å. One Nb lies on a 7-fold site of Zr, with 7 O at 1.87 to 2.30 Å. Those two atoms are 3.99 Å apart.", "atoms_as_element_x_y_z_spin": ["La 1.40 1.41 -0.19 0.02", "Nb -1.40 -1.41 0.19 0.00", "O 0.14 -0.40 0.51 0.00", "O -0.27 -2.80 -0.48 0.00", "O -2.92 -2.42 1.12 0.00", "O -2.06 0.01 -1.14 0.00", "O -0.70 -2.01 2.08 0.00", "O -2.52 -2.42 -1.45 0.00", "O -2.48 0.21 1.43 0.00", "O 2.32 2.92 1.30 0.00", "O -0.69 2.40 -0.65 0.47", "O 0.68 0.60 -2.30 0.01", "O 3.13 0.12 -1.29 0.01", "O 2.63 0.18 1.50 0.01", "O 2.72 2.97 -1.50 0.00", "O -2.57 2.75 -1.51 0.48"]}, "spin_on_all_atoms_by_element": {"HSE06": {"La": 0.02, "Nb": 0.0, "O": 1.01, "Zr": -0.03}, "DD-PBE0": {"La": 0.02, "Nb": 0.0, "O": 1.01, "Zr": -0.03}, "r²SCAN": {"La": 0.02, "Nb": 0.0, "O": 1.01, "Zr": -0.03}, "PBEsol": {"La": 0.03, "Nb": 0.0, "O": 0.99, "Zr": -0.02}}, "isotopes": {"¹³⁹La": {"I": "7/2", "γ/2π_MHz/T": 6.061, "Q_barn": 0.2, "natural_abundance_percent": 99.91, "tests_on_radicals": {"with pure d spin": "none", "with s-like spin": {"all_electron_a_in_HSE06_MHz": 2920, "VASP's_error_percent": {"HSE06": -8, "r²SCAN": -11, "PBEsol": -17}}, "VASP's_error_in_b_in_HSE06_percent": -2}}, "⁹³Nb": {"I": "9/2", "γ/2π_MHz/T": 10.452, "Q_barn": -0.32, "natural_abundance_percent": 100.0, "tests_on_radicals": {"with pure d spin": {"all_electron_a_in_HSE06_MHz": -672, "VASP's_error_percent": {"HSE06": -18, "r²SCAN": -32, "PBEsol": -20}}}}, "¹⁷O": {"I": "5/2", "γ/2π_MHz/T": -5.774, "Q_barn": -0.0256, "natural_abundance_percent": 0.038, "tests_on_radicals": {"with s-like spin": {"all_electron_a_in_HSE06_MHz": -275, "VASP's_error_percent": {"HSE06": 3, "r²SCAN": 15, "PBEsol": 6}}, "with pure p spin": {"all_electron_a_in_HSE06_MHz": -58.8, "VASP's_error_percent": {"HSE06": 5, "r²SCAN": 69, "PBEsol": 19}}, "VASP's_error_in_b_in_HSE06_percent": 2}}, "⁹¹Zr": {"I": "5/2", "γ/2π_MHz/T": -3.975, "Q_barn": -0.176, "natural_abundance_percent": 11.22, "tests_on_radicals": {"with pure d spin": {"all_electron_a_in_HSE06_MHz": 241, "VASP's_error_percent": {"HSE06": 16, "r²SCAN": 58}}, "with s-like spin": {"all_electron_a_in_HSE06_MHz": -255, "VASP's_error_percent": {"HSE06": -12, "r²SCAN": -9, "PBEsol": -10}}, "VASP's_error_in_b_in_HSE06_percent": 0}}}, "about_the_shells": "No symmetry was imposed on the runs. The approximate point group has those of the crystal's operations that keep the nearby atoms within 0.07 Å (0.2 Å in a flexible network, if its bonds match), and the main spins and their couplings within 15%, in HSE06 or on a mesh if one was run. Spins and tensors are averaged over it, since the supercell and its k-point often have less symmetry than the defect. Where they split like nuclei by more than that, the group found is too low. A shell is the nuclei of one element that lie about as far from the defect's middle and whose principal values match within about 5% of the largest, by symmetry or by chance. Its values are their mean, and its place, neighbours and axis are those of one of them. Only the defect's own atoms, those with the most spin and the most strongly coupled are given, and none that lies nearly as close to the defect's image in the next cell. The values are for one frozen structure, whose spin can be gathered on fewer atoms than ESR finds. A real centre that hops or tunnels between like distortions shows their average, and one on another of the host's sites may differ.", "approximate_point_group": "C1", "shells": [{"nucleus": "¹³⁹La", "count": 1, "role": "the defect's own", "place_Å": "1.40 1.41 -0.19", "from_the_nearest_atom_with_the_most_spin_Å": 4.39, "neighbours": "7 O at 2.31 to 2.43 Å", "spin_on_each_atom": {"HSE06": 0.022, "DD-PBE0": 0.023, "r²SCAN": 0.024, "PBEsol": 0.027}, "spin_in_its_sphere_in_HSE06": {"s": 0.003, "p": 0.014, "d": 0.003, "f": 0.003}, "isotropic_a_MHz": {"HSE06": 117, "DD-PBE0": 115, "r²SCAN": 131, "PBEsol": 90.5}, "axial_b_MHz": {"HSE06": 36.8, "DD-PBE0": 37.6, "r²SCAN": 40.7, "PBEsol": 44.1}, "principal_values_in_HSE06_MHz": [190, 80.2, 79.5], "axis_of_b_in_HSE06": "0.85 -0.49 0.21"}, {"nucleus": "⁹³Nb", "count": 1, "role": "the defect's own", "place_Å": "-1.40 -1.41 0.19", "from_the_nearest_atom_with_the_most_spin_Å": 4.65, "neighbours": "7 O at 1.87 to 2.30 Å", "spin_on_each_atom": {"HSE06": 0.0, "DD-PBE0": 0.0, "r²SCAN": 0.0, "PBEsol": 0.0}, "isotropic_a_MHz": {"HSE06": -0.32, "DD-PBE0": -0.35, "r²SCAN": -0.44, "PBEsol": -0.45}, "core's_part_of_a_in_HSE06_MHz": 0.01, "axial_b_MHz": {"HSE06": 0.2, "DD-PBE0": 0.2, "r²SCAN": 0.19, "PBEsol": 0.17}, "principal_values_in_HSE06_MHz": [-0.6, -0.45, 0.09], "axis_of_b_in_HSE06": "0.09 0.95 -0.31", "quadrupole_coupling_eQVzz/h_MHz": {"HSE06": -76.9, "DD-PBE0": -76.6, "r²SCAN": -75.0, "PBEsol": -74.6}, "η_in_HSE06": 0.94}, {"nucleus": "¹⁷O", "count": 1, "role": "the one with the most spin in HSE06", "place_Å": "-2.57 2.75 -1.51", "neighbours": "1 O at 2.10 Å and 4 Zr at 2.21 to 2.51 Å", "spin_on_each_atom": {"HSE06": 0.482, "DD-PBE0": 0.476, "r²SCAN": 0.456, "PBEsol": 0.419}, "spin_in_its_sphere_in_HSE06": {"s": 0.012, "p": 0.413}, "isotropic_a_MHz": {"HSE06": -73.3, "DD-PBE0": -68.7, "r²SCAN": -93.8, "PBEsol": -51.4}, "core's_part_of_a_in_HSE06_MHz": 67.2, "axial_b_MHz": {"HSE06": -77.9, "DD-PBE0": -76.8, "r²SCAN": -73.7, "PBEsol": -65.4}, "principal_values_in_HSE06_MHz": [-229, 5.1, 4.1], "axis_of_b_in_HSE06": "0.89 -0.02 0.46", "quadrupole_coupling_eQVzz/h_MHz": {"HSE06": -7.47, "DD-PBE0": -7.34, "r²SCAN": -6.84, "PBEsol": -5.95}, "η_in_HSE06": 0.02}, {"nucleus": "¹⁷O", "count": 1, "place_Å": "-0.69 2.40 -0.65", "from_the_nearest_atom_with_the_most_spin_Å": 2.1, "neighbours": "2 Zr at 2.06 to 2.11 Å, 1 O at 2.10 Å and 1 La at 2.36 Å", "spin_on_each_atom": {"HSE06": 0.468, "DD-PBE0": 0.463, "r²SCAN": 0.446, "PBEsol": 0.412}, "spin_in_its_sphere_in_HSE06": {"s": 0.01, "p": 0.408}, "isotropic_a_MHz": {"HSE06": -59.2, "DD-PBE0": -54.6, "r²SCAN": -79.0, "PBEsol": -38.4}, "core's_part_of_a_in_HSE06_MHz": 66.8, "axial_b_MHz": {"HSE06": -77.3, "DD-PBE0": -76.4, "r²SCAN": -74.0, "PBEsol": -65.7}, "principal_values_in_HSE06_MHz": [-214, 18.9, 17.5], "axis_of_b_in_HSE06": "0.92 -0.16 0.36", "quadrupole_coupling_eQVzz/h_MHz": {"HSE06": -7.68, "DD-PBE0": -7.54, "r²SCAN": -7.02, "PBEsol": -6.17}, "η_in_HSE06": 0.3}, {"nucleus": "⁹¹Zr", "count": 1, "place_Å": "-0.97 1.70 -2.62", "from_the_nearest_atom_with_the_most_spin_Å": 2.21, "neighbours": "7 O at 2.01 to 2.50 Å", "spin_on_each_atom": {"HSE06": -0.016, "DD-PBE0": -0.015, "r²SCAN": -0.014, "PBEsol": -0.011}, "spin_in_its_sphere_in_HSE06": {"s": -0.003, "d": -0.012}, "isotropic_a_MHz": {"HSE06": 16.4, "DD-PBE0": 15.0, "r²SCAN": 12.6, "PBEsol": 10.3}, "axial_b_MHz": {"HSE06": -0.99, "DD-PBE0": -1.01, "r²SCAN": -1.09, "PBEsol": -1.3}, "principal_values_in_HSE06_MHz": [18.1, 16.7, 14.4], "axis_of_b_in_HSE06": "0.67 -0.35 0.66", "quadrupole_coupling_eQVzz/h_MHz": {"HSE06": -54.6, "DD-PBE0": -54.5, "r²SCAN": -54.1, "PBEsol": -53.5}, "η_in_HSE06": 0.2}, {"nucleus": "⁹¹Zr", "count": 1, "place_Å": "-1.45 4.05 0.32", "from_the_nearest_atom_with_the_most_spin_Å": 2.51, "neighbours": "7 O at 2.03 to 2.51 Å", "spin_on_each_atom": {"HSE06": -0.016, "DD-PBE0": -0.015, "r²SCAN": -0.014, "PBEsol": -0.01}, "spin_in_its_sphere_in_HSE06": {"s": -0.003, "p": -0.001, "d": -0.011}, "isotropic_a_MHz": {"HSE06": 14.0, "DD-PBE0": 12.7, "r²SCAN": 11.1, "PBEsol": 8.73}, "axial_b_MHz": {"HSE06": 0.83, "DD-PBE0": 0.78, "r²SCAN": 0.7, "PBEsol": 0.58}, "principal_values_in_HSE06_MHz": [15.6, 13.8, 12.5], "axis_of_b_in_HSE06": "0.38 0.47 0.80", "quadrupole_coupling_eQVzz/h_MHz": {"HSE06": 28.3, "DD-PBE0": 28.2, "r²SCAN": 28.4, "PBEsol": 27.5}, "η_in_HSE06": 0.69}, {"nucleus": "⁹¹Zr", "count": 1, "place_Å": "-3.22 4.39 -2.89", "from_the_nearest_atom_with_the_most_spin_Å": 2.23, "neighbours": "7 O at 2.03 to 2.32 Å", "spin_on_each_atom": {"HSE06": 0.004, "DD-PBE0": 0.004, "r²SCAN": 0.004, "PBEsol": 0.005}, "spin_in_its_sphere_in_HSE06": {"s": 0.001, "p": 0.002, "d": 0.001}, "isotropic_a_MHz": {"HSE06": -4.77, "DD-PBE0": -4.88, "r²SCAN": -3.41, "PBEsol": -2.07}, "axial_b_MHz": {"HSE06": -3.31, "DD-PBE0": -3.36, "r²SCAN": -3.42, "PBEsol": -3.56}, "principal_values_in_HSE06_MHz": [-11.4, -1.49, -1.44], "axis_of_b_in_HSE06": "0.07 -0.70 0.71", "quadrupole_coupling_eQVzz/h_MHz": {"HSE06": 26.3, "DD-PBE0": 26.2, "r²SCAN": 25.6, "PBEsol": 25.1}, "η_in_HSE06": 0.76}, {"nucleus": "⁹¹Zr", "count": 1, "place_Å": "-3.61 1.24 -0.19", "from_the_nearest_atom_with_the_most_spin_Å": 2.26, "neighbours": "7 O at 2.03 to 2.26 Å", "spin_on_each_atom": {"HSE06": -0.005, "DD-PBE0": -0.004, "r²SCAN": -0.004, "PBEsol": -0.004}, "spin_in_its_sphere_in_HSE06": {"s": -0.001, "d": -0.003}, "isotropic_a_MHz": {"HSE06": 4.75, "DD-PBE0": 4.5, "r²SCAN": 4.58, "PBEsol": 4.44}, "axial_b_MHz": {"HSE06": 0.21, "DD-PBE0": 0.19, "r²SCAN": 0.24, "PBEsol": 0.15}, "principal_values_in_HSE06_MHz": [5.17, 4.59, 4.49], "axis_of_b_in_HSE06": "0.58 0.65 -0.49", "quadrupole_coupling_eQVzz/h_MHz": {"HSE06": -26.1, "DD-PBE0": -26.0, "r²SCAN": -25.8, "PBEsol": -25.4}, "η_in_HSE06": 0.31}], "agreement_between_methods": {"about": "Each is against HSE06. The overlap is 1 − Σ|s − s′|/Σ(|s| + |s′|) over all atoms, and is 1 where their spins are the same. The counts and the mean are over the shells above that have a principal value of 5 MHz or more in HSE06, and the mean is of the changes' sizes, in the principal value whose axis lies nearest to that of HSE06's largest. DD-PBE0 has nearly HSE06's share of exact exchange in this host, so their agreement is little test.", "DD-PBE0": {"overlap_of_the_atoms'_spins": 0.99, "shells_with_the_same_sign_of_a": "7 of 7", "same_strongest_shell": true, "mean_change_in_the_largest_principal_value_percent": 4}, "r²SCAN": {"overlap_of_the_atoms'_spins": 0.95, "shells_with_the_same_sign_of_a": "7 of 7", "same_strongest_shell": true, "mean_change_in_the_largest_principal_value_percent": 11}, "PBEsol": {"overlap_of_the_atoms'_spins": 0.89, "shells_with_the_same_sign_of_a": "7 of 7", "same_strongest_shell": true, "mean_change_in_the_largest_principal_value_percent": 21}}, "host_crystal": {"space_group": "P2_1/c", "primitive_cell_Å": ["5.1534 0.0000 -0.0098", "0.0000 5.2249 0.0000", "-0.8617 0.0000 5.2606"], "supercell_matrix": [[-1, -2, -1], [1, -2, 1], [-2, 1, 1]], "nearest_image_Å": 12.5}, "run_times": ["a rough start in PBEsol or PBEsol+U, an HSE06 relaxation, and the couplings in HSE06 and then in the three other methods, in VASP (144 atoms): 6,340 s on 16 vCPUs (Intel Xeon)."]}